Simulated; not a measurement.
{"formula": "Y2Zn5Si", "space_group": "Cmcm", "property": "Bader charges", "method": {"name": "r²SCAN, with Bader's analysis of the density", "program": "our DFT code", "known_error": "In our tests on over 100 crystals, our DFT code's and VASP's mean charges of an element differed by 0.01 e in the median, and by about 0.3 e at most, in perchlorates, where our DFT code's match a calculation with all the electrons."}, "notes": ["Sites are numbered by element in the order of the structure's list, and are given only where an element's atoms differ by 0.05 e or more.", "A Bader charge is not an oxidation state: in a salt it's usually smaller, and in an alloy it also counts how the atoms share the space.", "Our own script averages the atoms' charges, and gives any maximum of the density on a bond between two like atoms of a non-metal or metalloid to those atoms.", "Electrons between the atoms, as in an electride, count as an atom's unless the density has a maximum there."], "structure": {"cell": {"a": 4.242, "b": 15.665, "c": 8.693}, "sites": [["Y", "4a", 0, 0, 0], ["Y", "4c", 0, 0.1999, 0.25], ["Zn", "4c", 0, 0.4008, 0.25], ["Zn", "8f", 0, 0.1872, 0.6068], ["Zn", "8f", 0, 0.3509, 0.5244], ["Si", "4c", 0, 0.5548, 0.25]], "relaxed_in": "r²SCAN", "starting_structure": "a calculated one from the Alexandria database"}, "values": {"mean_charges_e": {"Y": 1.67, "Zn": -0.42, "Si": -1.23}, "charges_of_unlike_sites_e": {"Y1": 1.7, "Y2": 1.64, "Zn1": -0.2, "Zn2": -0.49, "Zn3": -0.47}, "mean_basin_volumes_Å3": {"Y": 16.0, "Zn": 17.3, "Si": 25.9}}, "ground_state": {"method": "r²SCAN", "program": "our DFT code", "energy_above_hull_meV_per_atom": 0, "magnetic_order": "none"}, "run_times": {"this_property": ["Our DFT code, r²SCAN single point with Bader charges (16 atoms, 288 k-points): 17 s on 16 vCPUs (AMD EPYC)."]}}